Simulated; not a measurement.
{"formula": "AgCuCdSnSe4", "space_group": "I-4", "property": "point defect", "of": {"defect": "Cd on Ag's site"}, "method": {"name": "HSE06 supercell at one k-point, with the atoms held where r²SCAN+rVV10 left them after a search in PBEsol, and corrected for its size", "program": "VASP 6.6.1, with our DFT code for the band gap and the permittivities, and pydefect 0.10.1 for the correction", "known_error": "This sort of defect wasn't checked systematically, but donors' levels deeper than 0.1 eV were 0.3 eV from measured ones on average, and anion vacancies' 0.5 eV; those tests had no host whose gap r²SCAN closes."}, "notes": ["Charges from +1 to −1 were calculated, in a supercell of 48 atoms whose images lie 11.0 Å apart. There, at one mean-value k-point, away from Γ, VASP relaxed nine defect structures with PBEsol, and then, with r²SCAN+rVV10, the best at each charge that the defect held. A relaxation stops, often at its first step in the second functional, once it is predicted to gain under 4 meV more in the first or 8 meV in the second, and that gain is counted. One that runs out of steps may have up to 50 meV left. The size correction (after Kumagai and Oba) uses a static permittivity of 12.7 to 14.7 by axis, from our DFT code's perturbation theory with r²SCAN. That functional gives this crystal next to no gap, so the permittivity is a rough one, from a coarse k-mesh that avoids the points of high symmetry.", "A shallow level's depth isn't the hybrid's own, since the model takes its mass and permittivity from the study in r²SCAN.", "The values leave out spin–orbit coupling.", "The remaining notes are on the crystal's structure and ground state.", "r²SCAN+rVV10 puts Cu's and Ag's filled d levels too high, so such a compound's gap is typically 0.6 to 1.1 eV too narrow, and can close."], "caution": "Some of these results are doubtful; see the notes after them.", "structure": {"cell": {"a": 5.824, "c": 12.162}, "sites": [["Ag", "2a", 0, 0, 0], ["Cu", "2c", 0, 0.5, 0.25], ["Cd", "2b", 0, 0, 0.5], ["Sn", "2d", 0, 0.5, 0.75], ["Se", "8g", 0.2362, 0.2599, 0.1341]], "relaxed_in": "r²SCAN+rVV10", "starting_structure": "a calculated one from the Open Quantum Materials Database"}, "values": {"host_band_gap_eV": 0.61, "stable_charges": [1, 0], "transition_levels": [{"charges": "+1/0", "above_valence_band_eV": 0.61, "below_conduction_band_eV": 0.0, "kind": "shallow donor"}]}, "ground_state": {"method": "r²SCAN+rVV10", "program": "our DFT code", "energy_above_hull_meV_per_atom": 24, "magnetic_order": "none"}, "notes_on_the_results": {"notes": ["VASP then ran HSE06 on two of the defect's structures and on the perfect cell, with the atoms held. Those are the states that were stable in r²SCAN or might become so, and the hybrid hasn't tested any other charge. The valence-band top is the perfect cell's highest level, moved by r²SCAN's step from its k-point to the true top, and the gap of 0.6 eV is HSE06's by our DFT code.", "As the Fermi level rises through the gap, the defect's charge goes from +1 to 0. (+1/0) is shallow: no deeper state of its electron was found, and a hydrogen-like model with a calculated band mass of 0.071 free-electron masses binds it by under 0.01 eV. No negative state was found to be stable in the gap.", "Counting from the valence-band top, the study from r²SCAN+rVV10's energies, in the same gap, has (+1/0) shallow, under 0.01 eV from the conduction-band bottom by a hydrogen-like model.", "At a charge of +1, it has 4 Se at 2.63 Å, where Ag had 4 Se at 2.62 Å.", "At a charge of −1 the extra electrons spread widely from each of the search's usual starting structures that settled in PBEsol, whose conduction band lies too low. So three distorted starting structures were relaxed again at a k-point where that band lies 0.28 eV higher. None gave a settled structure with those electrons localised in the gap. A DX centre isn't ruled out.", "With so narrow a gap in r²SCAN the bands are far from parabolic, so the band mass is rough, and so is a shallow level's depth. Only the nearest neighbours are listed, so longer bonds may be left out.", "In r²SCAN+rVV10 the crystal's bands meet or nearly do, so its step to the valence-band top is rough."]}, "run_times": {"this_property": ["Our DFT code, r²SCAN single point, 2 runs (8 atoms): 13 s (4×4×4 k-mesh) and 39 s (432 k-points) on 4 vCPUs (AMD EPYC).", "Our DFT code, r²SCAN single point with band energies, 2 runs (8 atoms, 245 k-points): 19 s (bands at 150 k-points) and 34 s (bands at 542 k-points) on 16 vCPUs (AMD EPYC).", "Our DFT code, r²SCAN single point with band energies, 2 runs (8 atoms): 13 s (5×5×5 k-mesh, bands at 4 k-points) and 25 s (245 k-points, bands at 3 k-points) on 4 vCPUs (AMD EPYC).", "Our DFT code, HSE06 single point, 2 runs (8 atoms, 75 k-points): 51 to 62 s each on 16 vCPUs (AMD EPYC).", "Our DFT code, HSE06 single point with band energies (8 atoms, 75 k-points, bands at 3 k-points): 1.8 min on 16 vCPUs (AMD EPYC).", "Our DFT code, r²SCAN DFPT permittivity and Born charges with their ground state (8 atoms, 4×4×4 k-mesh): 3.4 min on 16 vCPUs (AMD EPYC).", "Our DFT code, r²SCAN DFPT Γ-point phonons with their ground state (8 atoms, 4×4×4 k-mesh): 12 min on 16 vCPUs (AMD EPYC).", "pydefect, finite-size charge corrections, 9 runs: 2 to 3 s each on 4 vCPUs (AMD EPYC), summing to 23 s.", "Its runs, timed or not, include those on the perfect crystal, and the semilocal search for the defect's structures."]}}